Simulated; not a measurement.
{"formula": "Hf3Mn4Si4", "space_group": "Immm", "property": "relaxed structure and formation energy", "method": {"name": "r²SCAN", "program": "dft", "known_error": "On magnetic metals in our tests, it missed measured formation enthalpies by 0.08 eV per atom and volumes by 2% on average. Its competing phases and elements may have used any of our builds. Put on one zero, their energies agreed within 0.13 meV per atom in nine of ten, but about one magnetic run in fifty ended in another state."}, "notes": ["A learned potential took the relaxation's first steps, and DFT finished it. No distortion of lower symmetry was looked for, except any that an order of spins or orbitals brings, so the crystal may be unstable against one.", "The values with spin–orbit coupling rest on a further run, with no atom moved and the spins started along c. All the others leave it out.", "The hull is built from a list of measured and predicted phases of these elements, in the same method. Most of those were relaxed by a learned potential and then loosely by DFT, which in a few left the potential's cell as it was.", "In our tests the cohesive energies of 22 transition metals missed by 0.4 eV per atom on average, and a compound carries its elements' errors in proportion.", "The states at the Fermi level are averaged over about 0.1 eV.", "A label such as Hf1 counts that element's sites, in the structure's order.", "The formation energy is relative to hcp Hf, antiferromagnetic δ-Mn (lower in r²SCAN than its usual form) and diamond Si.", "Our list of phases has no other structure of this formula, so none was compared.", "r²SCAN can give a metal moments that are too large, or that the real one lacks, and can choose the wrong order."], "caution": "Some of these results are doubtful; see the notes after them.", "structure": {"cell": {"a": 3.814, "b": 6.714, "c": 12.969}, "sites": [["Hf", "2a", 0, 0, 0], ["Hf", "4j", 0.5, 0, 0.3763], ["Mn", "8l", 0, 0.3066, 0.3264], ["Si", "4h", 0, 0.1883, 0.5], ["Si", "4i", 0, 0, 0.22]], "relaxed_in": "r²SCAN", "before_relaxation": {"source": "a calculated one from the Alexandria database", "space_group": "Immm", "cell": {"a": 3.722, "b": 6.757, "c": 12.866}, "sites": [["Hf", "2a", 0, 0, 0], ["Hf", "4j", 0.5, 0, 0.376], ["Mn", "8l", 0, 0.3055, 0.3246], ["Si", "4h", 0, 0.1913, 0.5], ["Si", "4i", 0, 0, 0.2224]]}}, "values": {"formation_energy_eV_per_atom": -0.609, "energy_above_hull_meV_per_atom": 49, "cohesive_energy_eV_per_atom": 5.22, "band_gap_eV": 0.0, "states_at_fermi_level_per_eV_per_atom": 0.4, "unenhanced_sommerfeld_coefficient_mJ_per_K2_per_mol_of_atoms": 0.94, "density_g_per_cm3": 8.67, "volume_Å3_per_atom": 15.1, "magnetic_order": "antiferromagnetic", "kind_of_order_is_decided_in_this_method": true, "net_moment_μB_per_formula_unit": 0.0, "formation_energy_with_spin_orbit_eV_per_atom": -0.609, "band_gap_with_spin_orbit_eV": 0.0, "states_at_fermi_level_with_spin_orbit_per_eV_per_atom": 0.4, "dimensions_of_bonding": 3, "is_polar": false, "nearest_neighbours_Å": {"Mn–Si": 2.38, "Hf–Si": 2.78}, "neighbours": {"Hf1": "6 Si (4 at 2.83 and 2 at 2.85 Å), 8 Mn at 3.22 Å and 6 Hf (4 at 3.72 and 2 at 3.81 Å)", "Hf2": "6 Si (2 at 2.78 and 4 at 2.79 Å), 6 Mn (4 at 2.88 and 2 at 2.93 Å) and 5 Hf (1 at 3.21, 2 at 3.72 and 2 at 3.81 Å) [2 more Si at 3.58 Å]", "Mn": "4 Si (2 at 2.38, 1 at 2.39 and 1 at 2.48 Å), 3 Mn (1 at 2.60 and 2 at 2.85 Å) and 5 Hf (2 at 2.88, 1 at 2.93 and 2 at 3.22 Å)", "Si1": "2 Mn at 2.39 Å, 1 Si at 2.53 Å and 6 Hf (4 at 2.79 and 2 at 2.83 Å)", "Si2": "6 Mn (4 at 2.38 and 2 at 2.48 Å) and 3 Hf (2 at 2.78 and 1 at 2.85 Å)"}, "lowest_mixture_of_other_formulas": [{"formula": "HfMnSi", "space_group": "Pnma", "share_of_atoms": 0.709, "formation_energy_eV_per_atom": -0.723, "structure_is_from": "the Materials Project"}, {"formula": "Mn5Si3", "space_group": "P6_3/mcm", "share_of_atoms": 0.145, "formation_energy_eV_per_atom": -0.378, "structure_is_from": "the Materials Project"}, {"formula": "HfMnSi2", "space_group": "Pbam", "share_of_atoms": 0.145, "formation_energy_eV_per_atom": -0.614, "structure_is_from": "the Materials Project"}], "energy_above_that_mixture_meV_per_atom": 49}, "notes_on_the_results": {"notes": ["Against the structure on which the magnetic orders were first compared, the lowest one's relaxation strains the crystal by up to 2.7% and shifts atoms by up to 0.04 Å."]}, "run_times": {"relaxation_and_ground_state": ["The learned potential PET-OMat, first guess at the structure, which DFT may not use (11 atoms): 10 s on 4 vCPUs (AMD EPYC).", "r²SCAN single point, 10 runs (11 atoms): from 12 s (192 k-points, light settings) to 38 s (192 k-points, spin-polarised, light settings) on 4 vCPUs (AMD EPYC), summing to 4.5 min.", "r²SCAN single point, 20 runs (spin-polarised): from 10 s (11 atoms, 192 k-points, light settings) to 44 s (22 atoms, 288 k-points) on 16 vCPUs (AMD EPYC), summing to 7.4 min.", "r²SCAN relaxation, 5 runs (spin-polarised, 6 steps): from 20 s (11 atoms, 240 k-points) to 59 s (22 atoms, 144 k-points) on 16 vCPUs (AMD EPYC), summing to 2.9 min.", "r²SCAN single point with band energies (22 atoms, 270 k-points, bands at 130 k-points, spin-polarised): 53 s on 16 vCPUs (AMD EPYC).", "r²SCAN single point with density of states (22 atoms, 64 k-points, 512-point k-mesh for the density of states, spin-polarised): 34 s on 16 vCPUs (AMD EPYC).", "r²SCAN+SOC single point with density of states (22 atoms, 64 k-points, 512-point k-mesh for the density of states): 2.2 min on 16 vCPUs (AMD EPYC).", "Together these used 4.0 vCPU-hours."]}}